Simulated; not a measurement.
{"formula": "La2IrSi3", "space_group": "P6/mmm", "property": "orbital make-up of the electronic states", "method": {"name": "r²SCAN, with Löwdin's projections of the states", "program": "our DFT code", "known_error": "In our tests on 61 crystals, our DFT code and VASP agreed within 0.05 eV on a centre and 1 point on a share nine times in ten, but another choice of orbitals often changes a share by 10 to 60% of itself, and typically moves a centre by 0.1 eV, or by 0.3 for an early metal's d and 0.7 for a metal's p."}, "notes": ["Our DFT code projects the states on free atoms' orbitals, made orthogonal by Löwdin's method, and our own script averages over energy, so counts and shares are approximate.", "A shell's centre is the mean energy of the middle 80% of its filled states, over all its element's atoms, and its marks are the means around their 10% and 90% points. Its count includes its share of the bonds, so a formally empty shell has one too.", "Energies are from the Fermi level, and states are counted down to −12 eV, or −17 for La 5d and Si 3p. A shell may have gaps between its marks, so its centre is a mean and needn't be a level. Weight in a distant band can pull a mark far out, and the centre too.", "Densities of states are of both spins, and are converged to about 5%, except beside narrow peaks and in dips. Those at the Fermi level are averaged over about 0.1 eV, so beside a steep edge they take in its tail.", "The rest of the states lies in shells that aren't named, such as most elements' outer s, or in no orbital, as between the atoms. Most metals' empty p shells aren't projected on, so their neighbours' counts and shares take in part of that weight.", "The d shell of La is wide enough to take in part of the neighbours' states, so its weight in the filled states and at the Fermi level can be too high.", "The f shell of La is empty in the free atom, so its count is mixed in from other states, and its weight in the filled states and at the Fermi level depends much on the projection.", "These states are calculated without spin–orbit coupling, which would split Ir 5d."], "structure": {"cell": {"a": 8.278, "c": 4.397}, "sites": [["La", "1a", 0, 0, 0], ["La", "3f", 0.5, 0, 0], ["Ir", "2d", "1/3", "2/3", 0.5], ["Si", "6m", 0.1672, 0.3344, 0.5]], "relaxed_in": "r²SCAN", "starting_structure": "a calculated one, made by putting other elements into a structure from the Materials Project or the Crystallography Open Database and relaxing it with the learned potential PET-OMat"}, "values": {"filled_shells": {"La 5d": {"electrons_per_atom": 2.1, "centre_eV": -2.53, "lower_mark_eV": -7.6, "upper_mark_eV": -0.4}, "La 4f": {"electrons_per_atom": 0.2, "centre_eV": -1.76, "lower_mark_eV": -5.0, "upper_mark_eV": -0.3}, "Ir 5d": {"electrons_per_atom": 8.1, "centre_eV": -2.69, "lower_mark_eV": -4.5, "upper_mark_eV": -1.0}, "Si 3p": {"electrons_per_atom": 2.9, "centre_eV": -3.24, "lower_mark_eV": -7.4, "upper_mark_eV": -0.8}}, "states_at_the_fermi_level_per_eV_per_atom": 0.33, "mean_states_per_eV_per_atom_in_ranges_from_the_fermi_level": {"−1.5 to 0 eV": 0.64, "−0.3 to 0 eV": 0.39, "0 to 0.3 eV": 0.39, "0 to 1.5 eV": 0.39}, "shares_at_the_fermi_level_percent": {"La 5d": 43, "Si 3p": 26, "Ir 5d": 15, "La 4f": 5, "the rest": 11}, "states_at_the_fermi_level_per_eV_per_atom_of_its_element": {"La 5d": 0.42, "La 4f": 0.053, "Ir 5d": 0.29, "Si 3p": 0.17}}, "ground_state": {"method": "r²SCAN", "program": "our DFT code", "energy_above_hull_meV_per_atom": 0, "magnetic_order": "none"}, "notes_on_the_results": {"notes": ["Within 1.5 eV of the Fermi level the density of states, per eV and atom and averaged over about 0.1 eV, is highest (0.94) at −1.30 eV. Within 1.5 eV of the Fermi level it is lowest (0.27) at +0.75 eV."]}, "run_times": {"this_property": ["Our DFT code, r²SCAN single point with density of states (12 atoms, 200 k-points, 1,215-point k-mesh for the density of states): 16 s on 16 vCPUs (AMD EPYC)."]}}